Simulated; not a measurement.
{"formula": "LiZnNiF6", "space_group": "P4_2nm", "property": "refractive index and optical absorption", "method": {"name": "r²SCAN+U by independent particles, moved to HSE06's gap, without excitons, local fields, phonons or spin–orbit coupling", "program": "dft", "known_error": "We have no test on magnets, and in our tests on 54 other crystals with direct gaps over 1.2 eV, it missed the refractive index measured below the gap by 3% on average."}, "notes": ["The onsets share the error of HSE06's gap. In our tests on 44 magnetic insulators of 3d metals, HSE06 missed the measured gap, mostly an edge of absorption, by 0.7 eV on average, and was usually too wide.", "Coordinates of k are in the reciprocal axes of the conventional cell.", "The remaining notes are on the crystal's structure and ground state.", "In our tests on five chlorides and bromides, the gap in r²SCAN with a U was up to 1.5 eV too narrow. We have tested no fluoride, whose gap may be several eV too narrow.", "r²SCAN+U can choose the wrong magnetic order, or give one to a crystal that really has none."], "caution": "Some of these results are doubtful; see the notes after them.", "values": {"refractive_index_at_long_wavelengths": 1.69, "electronic_permittivity": 2.86, "refractive_index_at_589_nm": 1.78, "refractive_index_at_589_nm_by_polarisation": {"across c": 1.82, "along c": 1.69}, "birefringence_at_long_wavelengths": 0.073, "birefringence_at_589_nm": 0.124, "abbe_number": 6.6, "onset_of_direct_absorption_at_1_per_μm_eV": 2.78, "onset_above_band_gap_eV": 0.16, "onset_of_direct_absorption_at_10_per_μm_eV": 2.98, "direct_absorption_at_589_nm_per_μm": 0, "efficiency_of_an_ideal_solar_cell_0.5_μm_thick_by_direct_absorption_percent": 6.9}, "structure": {"cell": {"a": 4.53, "c": 9.17}, "sites": [["Li", "2a", 0, 0, 0], ["Zn", "2a", 0, 0, 0.3419], ["Ni", "2a", 0, 0, 0.6722], ["F", "4c", 0.1972, 0.1972, 0.5144], ["F", "4c", 0.1958, 0.1958, 0.8307], ["F", "4c", 0.2192, 0.2192, 0.1734]], "relaxed_in": "r²SCAN+U (U = 2.4 eV on Ni)", "starting_structure": "a calculated one from the Alexandria database"}, "ground_state": {"method": "r²SCAN+U", "program": "dft", "energy_above_hull_meV_per_atom": 17, "magnetic_order": "ferromagnetic", "kind_of_order_is_decided_in_this_method": false}, "notes_on_the_results": {"notes": ["Every transition is moved up by 1.90 eV, which makes the least direct gap 2.78 eV, as in HSE06. The band gap in HSE06 is 2.61 eV, and without phonons nothing is absorbed between the two.", "The transition across r²SCAN+U's least direct gap, at a point near k = (0.32, 0.32, 0), is weak: its Kane energy 2|p|²/m is 0.03 eV, as a mean over polarisations (0.04 across c and 0.01 along c). No transition at that point up to 3.0 eV higher has a mean Kane energy of 1 eV.", "The polarisations' onsets lie close together: their spread, from where one reaches 1 per μm to where all do, is 0.04 eV.", "Up to 10 eV, the mean ε₂, smoothed by 0.1 eV, has 6 peaks, of which the lowest in energy and the most prominent are 1.4 at 3.0 eV, 1.9 at 3.8 eV, 1.8 at 5.2 eV and 1.6 at 6.3 eV.", "Sunlight (AM1.5G) offers 4.9 mA/cm² above the band gap of 2.61 eV, of which a film 500 nm thick on a mirror, with no reflection at its front, absorbs 3.3 by direct transitions. With only the radiative loss of a perfect absorber with that gap, a film's efficiency would be 6.9%. That is as uncertain as the absorption near the edge.", "The shift exceeds the gap that it corrects, so the strength of the absorption near the edge is uncertain. Where that absorption is strong, the index is uncertain too, even at long wavelengths. In a magnet one shift for all transitions is crude, and those within an ion's own shell, which colour many such crystals, are missing.", "The remaining notes are on the crystal's structure and ground state.", "The magnetic order is undecided, since the lowest states are too close to rank with confidence."]}, "run_times": {"this_property": ["HSE06 single point with band energies (18 atoms, 75 k-points, bands at 7 k-points, spin-polarised): 2.2 min on 16 vCPUs (Intel Xeon).", "r²SCAN+U single point with independent-particle optics (18 atoms, 196 k-points, 98-point k-mesh for the optics, 132 bands, k·p interpolation between the k-points, spin-polarised): 2.5 min on 4 vCPUs (Intel Xeon).", "r²SCAN+U single point with independent-particle optics (18 atoms, 196 k-points, 1 k-point for the optics, 33 empty bands, spin-polarised): 2.4 min on 4 vCPUs (Intel Xeon).", "Together these used 55 vCPU-minutes."]}}